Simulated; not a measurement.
{"formula": "Ti2S3", "space_group": "C2/m", "property": "surface energy and work function", "of": {"face": "(1 3 1)", "termination": "Ti2S3, with Ti2S3 at 2.44 Å beneath it as cut"}, "method": {"name": "r²SCAN on a slab", "program": "dft", "known_error": "In our r²SCAN tests on four faces of Fe and Ni, work functions were 0.25 to 1.0 eV too low, and Fe's mean surface energy matched measurement; other magnets' are untested."}, "notes": ["The slab was started in the crystal's magnetic order, and no other was tried at the face.", "The surface stress is rough: in our test on one face of a metal, it went from 0.8 to 1.9 N/m with the mesh and the thickness.", "The cut breaks 11.2 Ti–S (2.40 to 2.48 Å) bonds per nm², for the two new faces together.", "The slab is bare and stoichiometric. A learned potential (PET-OMat) chose its cut and starting positions, from which r²SCAN relaxed it. A reconstruction may have been missed, and no other thickness was tried.", "The remaining notes are on the crystal's structure and ground state.", "The crystal lies 22 meV per atom above another structure of this formula, one built by analogy with a form of Hf₂Se₃, in space group Cc."], "caution": "Some of these results are doubtful; see the notes after them.", "structure": {"cell": {"a": 5.955, "b": 10.313, "c": 6.026, "beta": 109.14}, "sites": [["Ti", "2a", 0, 0, 0], ["Ti", "2d", 0, 0.5, 0.5], ["Ti", "4g", 0, 0.3257, 0], ["S", "4i", 0.2526, 0, 0.7553], ["S", "8j", 0.2498, 0.333, 0.7437]], "relaxed_in": "r²SCAN", "starting_structure": "a calculated one from the Materials Project", "slab": {"atoms": 100, "thickness_A": 12.2, "surface_cell": {"a": 10.31, "b": 14.29, "gamma": 76.1}}}, "values": {"surface_energy_J_per_m2": 0.49, "work_function_eV": 4.5, "tensile_surface_stress_averaged_over_directions_N_per_m": 1.0, "outer_atoms_move_out_from_slab_middle_A": {"Ti": {"least": -0.32, "greatest": -0.17}, "S": {"least": 0.0, "greatest": 0.39}}}, "ground_state": {"method": "r²SCAN", "program": "dft", "energy_above_hull_meV_per_atom": 22, "magnetic_order": "antiferromagnetic", "kind_of_order_is_decided_in_this_method": false}, "notes_on_the_results": {"notes": ["Those differ slightly, which adds to the error of any difference between the runs, and can by itself fail a check.", "The remaining notes are on the crystal's structure and ground state.", "The magnetic order is undecided, since the lowest states are too close to rank with confidence. Only some starts reach its moments, and DFT often gives such a metal moments that the real one lacks, so this one's may not be real."]}, "run_times": {"this_property": ["The learned potential PET-OMat, first guess at the structure, which DFT may not use (20 atoms): 10 s on 4 vCPUs (AMD EPYC).", "The learned potential PET-OMat, screening and relaxations of candidate slabs, 5 runs: from 19 s (at most 96 atoms) to 3.8 min (at most 96 atoms, 12 faces) on 16 vCPUs (AMD EPYC), summing to 13 min.", "r²SCAN relaxation in a fixed cell (100 atoms, 12 k-points, spin-polarised, cell with vacuum, 10 steps): 15 min on 16 vCPUs (AMD EPYC).", "r²SCAN single point, 9 runs (spin-polarised): from 2.0 min (20 atoms, 648 k-points) to 11 min (100 atoms, 24 k-points, cell with vacuum) on 16 vCPUs (AMD EPYC), summing to 36 min.", "r²SCAN relaxation in a fixed cell, 2 runs (spin-polarised, cell with vacuum): 38 min (40 atoms, 28 k-points, 8 steps) and 95 min (100 atoms, 12 k-points, 7 steps) on 16 vCPUs (AMD EPYC).", "Together these used 52 vCPU-hours.", "These runs were for 3 cuts of its faces together."]}}